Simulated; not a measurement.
{"formula": "NbNiRhPt", "space_group": "I-4m2", "property": "plasma frequency and Fermi velocity", "method": {"name": "r²SCAN", "program": "The DFT code and BoltzTraP2 26.3.1", "known_error": "In our tests on 28 metals, its plasma frequencies missed the measured ones by 13% in the median and were mostly too high, most of all in the magnets Fe and FeSn, at 1.7 and 2.6 times the measured."}, "notes": ["BoltzTraP2 interpolated the bands from 851 irreducible k-points. The sums over the Fermi surface are at 300 K, without spin–orbit coupling. The plasma frequency is Drude's, unscreened. All electrons are taken to have one mean free path λ, which isn't calculated. Correlations that make electrons heavier are left out."], "values": {"plasma_frequency_eV": 4.55, "rms_fermi_velocity_1e5_m_per_s": 3.65, "resistivity_times_mean_free_path_1e-16_ohm_m2": 10.7, "lowest_plasma_frequency_eV": 4.42, "highest_plasma_frequency_eV": 4.8, "resistivity_times_mean_free_path_along_best_axis_1e-16_ohm_m2": 8.88, "resistivity_times_mean_free_path_along_worst_axis_1e-16_ohm_m2": 11.9}, "structure": {"cell": {"a": 3.861, "c": 7.618}, "sites": [["Nb", "2a", 0, 0, 0], ["Ni", "2b", 0, 0, 0.5], ["Rh", "2c", 0, 0.5, 0.25], ["Pt", "2d", 0, 0.5, 0.75]], "relaxed_in": "r²SCAN", "starting_structure": "a calculated one from the Alexandria database"}, "ground_state": {"method": "r²SCAN", "program": "dft", "energy_above_hull_meV_per_atom": 27, "magnetic_order": "none"}, "notes_on_the_results": {"notes": ["The plasma frequency is 4.42 eV in the ab plane and 4.80 along c, with a root mean square of 4.55. On their own k-mesh, these sums have 0.85 states per eV and atom at the Fermi level.", "The resistivity times λ is 11.9 × 10⁻¹⁶ Ω m² in the ab plane and 8.88 along c, with a harmonic mean of 10.7."]}, "run_times": {"this_property": ["r²SCAN single point with band energies, 5 runs (4 atoms, 800 k-points): from 16 s (bands at 163 k-points) to 36 s (bands at 851 k-points) on 4 vCPUs (AMD EPYC), summing to 1.9 min.", "BoltzTraP2, band interpolation and Boltzmann transport, 3 runs (4 atoms, 4 bands): from 7 s (163 irreducible k-points) to 13 s (851 irreducible k-points) on 4 vCPUs (AMD EPYC), summing to 28 s.", "Together these used 9.4 vCPU-minutes."]}}